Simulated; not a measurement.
{"formula": "Al7BN8", "space_group": "Cm", "property": "a dopant's or impurity's charge states, levels and formation energy", "of": {"defect": "Mg on B's site"}, "series": ["Guests on B's site in Al7BN8 (Cm)", "Mg on B's site in different crystals"], "results": {"r²SCAN": {"method": {"name": "r²SCAN supercell at one k-point, searched from several starting structures in PBEsol, corrected for its size, and set against HSE06's band edges, with the energies of the states that are stable or nearly so from a larger supercell of 240 atoms", "program": "VASP 6.6.1 for the supercells and the alignment of the band edges, and our DFT code for the host's permittivities, gap in HSE06 and competing phases, with our own scripts for the search, the relaxations and the size correction", "known_error": "As it's run here, 23 levels of single acceptors were 0.20 eV from measured ones on average, or 48% of their mean depth, and mostly too deep. It gave no value for 1 more, which may be the harder ones. The tests of the method as it's run here weren't blind: the calculation, and our rules for which values count, were refined after results on those cases had been seen, though nothing was fitted to them. With earlier builds and no larger supercell, a blind test missed our pass mark on 15 acceptors, whose depths were 0.20 eV from measured ones on average (75% of the mean depth), and mostly too large. Localised holes have come out as much as 0.8 eV too deep, which for Zn in Ga₂O₃ was 108% of the measured depth. Formation energies were checked only for 8 interstitial 3d metals in Si, and were 0.43 eV (16%) from measured ones on average, and mostly too low.", "formation_energies": "They are VASP's, all raised by 0.01 eV, which is our DFT code's difference from it on single points at a charge of −1, each with its own elements. That is because VASP's PAW files here are lighter."}, "values": {"host_band_gap_in_HSE06_eV": 5.08, "stable_charges": [0, -1], "further_charges_may_be_stable": true, "transition_levels": [{"charges": "0/-1", "rests_on": "the carrier's orbital in the distorted cell without it, which avoids self-interaction", "above_valence_band_eV": 0.77, "below_conduction_band_eV": 4.31, "kind": "hole localised at the defect"}], "formation_energy_with_fermi_level_at_valence_band_top_eV": {"0": -0.54, "-1": 0.23}, "formation_energy_with_fermi_level_in_mid_gap_eV": -2.31, "growth_for_these_energies": {"favours_the_defect": "most", "chemical_potentials_from_elements_at_0_K_eV": {"Mg": -0.85, "B": -1.72}, "in_equilibrium_with": ["the phases into which the crystal would decompose, in its place", "N₂ gas at 1000 K and 1 bar", "solid Mg₃N₂ from the Materials Project", "solid BN from the Materials Project"]}, "unpaired_electrons": {"0": 1, "-1": 0}, "capture_of_a_carrier": {"charge_before": 0, "captures": "electron", "zero_phonon_line_eV": 4.32, "relaxation_energy_eV": 0.64, "mean_phonon_energy_meV": 80, "huang_rhys_factor": 8.0, "classical_barrier_to_nonradiative_capture_eV": 5.24, "emission_peak_if_radiative_eV": 3.67, "emission_width_at_300_K_eV": 0.56}}, "bader_charges": {"method": "Bader's partition of r²SCAN's density in our DFT code, on VASP's structures and spins, in units of e. They are usually much smaller than formal charges.", "by_the_cell's_charge": {"−1": {"guest": 1.7, "atom_that_it_replaces": 2.16, "nearest_neighbours": [{"element": "N", "count": 4, "mean_charge": -2.48, "in_the_perfect_crystal": -2.41}]}}}, "second_code": {"method": "Our DFT code repeated the stable states in r²SCAN as single points on VASP's structures and spins, with its own PAW files and its own energies of the elements. It then searched each for a lower electronic state, with the spin free and the atoms held. The structures, the band edges, any change in a larger supercell and any hydrogen-like estimate are taken from the first calculation, so those aren't checked. For a localised carrier only the closed shell at its structure was repeated, since its energy is taken from that.", "levels_above_valence_band": {"(0/−1)": {"VASP_eV": 0.77, "dft_eV": 0.75, "difference_as_percent_of_the_gap": -0.4}}, "formation_energy_from_the_elements_in_mid_gap": {"VASP_eV": -1.45, "dft_eV": -1.44, "difference_as_percent": 0.9}, "search_by_charge": {"−1": "It found no state more than 0.05 eV lower."}}}, "HSE06": {"method": {"name": "HSE06 supercell at one k-point, with the atoms relaxed from where r²SCAN left them after a search in PBEsol, and corrected for its size, with r²SCAN's changes of energy in a larger supercell of 240 atoms", "program": "Our DFT code, after the semilocal runs in VASP 6.6.1, with our own scripts for the search, the relaxations and the size correction", "known_error": "As it's run here, 22 levels of single acceptors were 0.12 eV from measured ones on average, or 29% of their mean depth. It gave no value for 2 more, which may be the harder ones. The tests of the method as it's run here weren't blind: the calculation, and our rules for which values count, were refined after results on those cases had been seen, though nothing was fitted to them. It usually binds a localised hole less deeply than the study in r²SCAN does."}, "values": {"host_band_gap_eV": 5.04, "stable_charges": [0, -1], "further_charges_may_be_stable": true, "transition_levels": [{"charges": "0/-1", "above_valence_band_eV": 0.37, "below_conduction_band_eV": 4.68}], "capture_of_a_carrier": {"charge_before": 0, "captures": "electron", "zero_phonon_line_eV": 4.68, "relaxation_energy_eV": 0.7, "mean_phonon_energy_meV": 78, "huang_rhys_factor": 8.9, "classical_barrier_to_nonradiative_capture_eV": 5.68, "emission_peak_if_radiative_eV": 3.98, "emission_width_at_300_K_eV": 0.58}}}, "DD-RSH-CAM": {"method": {"name": "DD-RSH-CAM supercell at one k-point, with the atoms relaxed from where r²SCAN left them after a search in PBEsol, and from its own state with a further hole, and corrected for its size, with r²SCAN's changes of energy in a larger supercell of 240 atoms", "program": "Our DFT code, after the semilocal runs in VASP 6.6.1, with our own scripts for the search, the relaxations and the size correction", "known_error": "As it's run here, 20 levels of single acceptors were 0.53 eV from measured ones on average, or 122% of their mean depth, and mostly too deep. We count that as a miss. It gave no value for 4 more, which may be the harder ones. The tests of the method as it's run here weren't blind: the calculation, and our rules for which values count, were refined after results on those cases had been seen, though nothing was fitted to them. Localised holes have come out over 1 eV too deep, which for Li in MgO is over 150% of the measured depth."}, "values": {"host_band_gap_eV": 5.89, "stable_charges": [1, 0, -1], "further_charges_may_be_stable": true, "transition_levels": [{"charges": "+1/0", "above_valence_band_eV": 0.24, "below_conduction_band_eV": 5.65}, {"charges": "0/-1", "above_valence_band_eV": 0.96, "below_conduction_band_eV": 4.93}], "capture_of_a_carrier": {"charge_before": 0, "captures": "electron", "zero_phonon_line_eV": 4.93, "relaxation_energy_eV": 0.93, "mean_phonon_energy_meV": 76, "huang_rhys_factor": 12.3, "classical_barrier_to_nonradiative_capture_eV": 4.31, "emission_peak_if_radiative_eV": 4.0, "emission_width_at_300_K_eV": 0.66}}}}, "agreement": "The functionals r²SCAN, HSE06 and DD-RSH-CAM agree that this defect can turn negative (an acceptor level), but not on whether it can also turn positive (a donor level): in r²SCAN and HSE06 it is stable at a charge of 0 and −1; in DD-RSH-CAM at +1, 0 and −1. A level counts here however deep it is, and needn't dope the crystal. Further charges may be stable in each. The one level that can be compared is (0/−1): r²SCAN, HSE06 and DD-RSH-CAM put it 15%, 7% and 16% of the way up their gaps, and differ by 9% of the gap. These results aren't independent: the hybrids start from r²SCAN's structures and spins, from each other's, or from their own with a further hole, and try no other charge, and r²SCAN takes HSE06's band edges. At a charge of +1 their spins differ, with a net moment of 0 μB in HSE06 and 2 μB in DD-RSH-CAM.", "formation_energy_from_the_elements_in_mid_gap": {"about": "The guest comes from its element at 0 K, and any atom that it replaces returns to its own, so no compound limits their chemical potentials. The Fermi level is in the middle of HSE06's gap, and each method has its own lowest charge there. The elements have r²SCAN's structures and magnetic orders in each method, but for weak moments and moves worth under 0.05 eV, and any change that r²SCAN found in a larger supercell is added in each, unless the notes on HSE06 say otherwise. Unless it's noted otherwise, the r²SCAN and rev-vdW-DF2 values are VASP's, shifted by our DFT code's difference from it on single points in r²SCAN. The HSE06 value comes from the same code and supercells as its levels, with no dispersion forces. The rev-vdW-DF2 value comes from single points in VASP on r²SCAN's structures and spins, at each charge within 0.5 eV of the lowest in r²SCAN. HSE06's and rev-vdW-DF2's formation energies haven't been checked against measurements.", "r²SCAN": {"program": "VASP, shifted towards our DFT code", "charge": -1, "energy_eV": -1.44}, "HSE06": {"program": "our DFT code", "charge": -1, "energy_eV": -1.36, "by_charge_with_fermi_level_at_valence_band_top_eV": {"0": 0.8, "−1": 1.16}}, "rev-vdW-DF2": {"program": "VASP, shifted towards our DFT code", "charge": -1, "energy_eV": -1.1}, "agreement": {"on_the_sign": "they agree", "spread_eV": 0.34, "spread_as_percent_of_the_mean_size": 26}}, "explaining_quantities": {"about": "These are for the first supercell, and the charges that came out stable, except those whose energy is only an estimate. Each functional relaxes from the last one's structure, and stops once it's predicted to gain under 8 meV more (16 in r²SCAN, after its first step), so distances may be a few hundredths of an Å off its own minimum, or still the last one's. One k-point can split bonds that should be equal, by as much as 6% for a soft centre in a narrow gap, and so a splitting of that size doesn't show a real distortion. A guest's move off its site may be false too. Orbitals are Kohn–Sham ones at the supercell's one k-point, which misses the band edges, and count from that functional's own valence-band top with no correction for the cell's charge, so they aren't transition levels. The nearest atoms needn't all be bonded.", "host_band_edges_on_r²SCAN's_structure_with_the_mean_potentials_aligned": {"r²SCAN": {"valence_band_top_eV": 0.0, "conduction_band_bottom_eV": 4.35}, "HSE06": {"valence_band_top_eV": -0.65, "conduction_band_bottom_eV": 4.43}}, "host_static_permittivity_in_r²SCAN_principal_values": [8.9, 9.5, 9.6], "r²SCAN": {"moments_and_shares": "within VASP's atomic spheres", "nearest_atoms_of_the_replaced_atom_Å": {"N": [1.63, 1.68, 1.71, 1.71]}, "by_charge": {"0": {"nearest_atoms_Å": {"N": [2.02, 2.03, 2.03, 2.21]}, "guest_off_its_site_Å": 0.18, "largest_move_of_a_host_atom_Å": 0.4, "percent_of_the_trapped_carrier_on_the_guest": 3}, "-1": {"nearest_atoms_Å": {"N": [2.05, 2.05, 2.06, 2.06]}, "guest_off_its_site_Å": 0.11, "largest_move_of_a_host_atom_Å": 0.39, "the_cell's_moment_μB": 0, "highest_filled_orbital": {"eV": 0.02, "percent_on_the_guest": 2}, "lowest_empty_orbital": {"eV": 5.13, "percent_on_the_guest": 0}}}}, "HSE06": {"moments_and_shares": "Hirshfeld's and Voronoi's, in our DFT code", "nearest_atoms_of_the_replaced_atom_Å": {"N": [1.63, 1.68, 1.71, 1.71]}, "by_charge": {"0": {"nearest_atoms_Å": {"N": [2.03, 2.04, 2.04, 2.24]}, "guest_off_its_site_Å": 0.19, "largest_move_of_a_host_atom_Å": 0.42, "the_cell's_moment_μB": 1, "moment_on_the_guest_μB": 0.03, "highest_filled_orbital": {"eV": -0.18, "percent_on_the_guest": 0}, "lowest_empty_orbital": {"eV": 0.83, "percent_on_the_guest": 4}}, "-1": {"nearest_atoms_Å": {"N": [2.06, 2.06, 2.07, 2.07]}, "guest_off_its_site_Å": 0.1, "largest_move_of_a_host_atom_Å": 0.41, "the_cell's_moment_μB": 0, "highest_filled_orbital": {"eV": -0.01, "percent_on_the_guest": 2}, "lowest_empty_orbital": {"eV": 5.82, "percent_on_the_guest": 0}}}}, "DD-RSH-CAM": {"moments_and_shares": "Hirshfeld's and Voronoi's, in our DFT code", "nearest_atoms_of_the_replaced_atom_Å": {"N": [1.63, 1.68, 1.71, 1.71]}, "by_charge": {"+1": {"nearest_atoms_Å": {"N": [1.99, 1.99, 2.21, 2.27]}, "guest_off_its_site_Å": 0.24, "largest_move_of_a_host_atom_Å": 0.5, "the_cell's_moment_μB": 2, "moment_on_the_guest_μB": 0.07, "highest_filled_orbital": {"eV": -0.23, "percent_on_the_guest": 0}, "lowest_empty_orbital": {"eV": 1.46, "percent_on_the_guest": 8}}, "0": {"nearest_atoms_Å": {"N": [2.02, 2.03, 2.03, 2.31]}, "guest_off_its_site_Å": 0.24, "largest_move_of_a_host_atom_Å": 0.44, "the_cell's_moment_μB": 1, "moment_on_the_guest_μB": 0.03, "highest_filled_orbital": {"eV": -0.2, "percent_on_the_guest": 0}, "lowest_empty_orbital": {"eV": 2.18, "percent_on_the_guest": 6}}, "-1": {"nearest_atoms_Å": {"N": [2.06, 2.06, 2.07, 2.07]}, "guest_off_its_site_Å": 0.1, "largest_move_of_a_host_atom_Å": 0.4, "the_cell's_moment_μB": 0, "highest_filled_orbital": {"eV": -0.02, "percent_on_the_guest": 2}, "lowest_empty_orbital": {"eV": 6.74, "percent_on_the_guest": 0}}}}}, "structure": {"host": {"relaxed_in": "r²SCAN", "relaxed_by": "our DFT code", "cell": {"a": 9.766, "b": 6.092, "c": 7.183, "beta": 132.7}, "sites": [["Al", "2a", 0, 0, 0], ["Al", "2a", 0.0951, 0, 0.6771], ["Al", "2a", 0.5158, 0, 0.004], ["Al", "4b", 0.2637, 0.2519, 0.5113], ["Al", "4b", 0.3422, 0.2447, 0.1726], ["B", "2a", 0.5887, 0, 0.6741], ["N", "2a", 0.3234, 0, 0.0039], ["N", "2a", 0.4203, 0, 0.671], ["N", "2a", 0.7938, 0, 0.9766], ["N", "2a", 0.9055, 0, 0.6749], ["N", "4b", 0.0727, 0.2707, 0.5221], ["N", "4b", 0.1504, 0.2458, 0.1743]], "starting_structure": "an ordered model of a disordered alloy, made by putting other elements into a structure from the Materials Project or the Crystallography Open Database and relaxing it with the learned potential PET-OMat"}, "defect_in_r²SCAN": {"supercell_vectors_Å": [[9.766, 0.0, 0.005], [4.883, -9.137, 0.003], [-0.018, 0.0, -10.558]], "the_16_nearest_atoms_from_the_guest_by_charge_Å": {"0": [["N", 0.41, 0.0, 1.98], ["N", 0.5, 1.72, -0.96], ["N", 0.5, -1.72, -0.96], ["N", -2.21, 0.0, 0.0], ["N", 2.81, 0.0, 0.03], ["Al", 2.27, 0.0, 1.83], ["Al", 2.35, 1.57, -0.88], ["Al", 2.35, -1.58, -0.88], ["Al", -0.14, 1.55, -2.68], ["Al", -0.14, -1.56, -2.68], ["Al", -0.13, 3.13, 0.02], ["Al", -0.13, -3.13, 0.02], ["Al", -2.56, 0.0, 1.84], ["Al", -0.14, 1.58, 2.74], ["Al", -0.14, -1.59, 2.74], ["Al", -2.64, 1.6, -0.88]], "-1": [["N", 0.52, 0.0, 1.98], ["N", -2.05, 0.0, 0.0], ["N", 0.6, 1.72, -0.96], ["N", 0.6, -1.72, -0.96], ["N", 2.92, 0.0, 0.03], ["Al", 2.35, 0.0, 1.81], ["Al", 2.43, -1.57, -0.88], ["Al", 2.44, 1.57, -0.87], ["Al", -2.5, 0.0, 1.77], ["Al", -0.06, 1.55, -2.67], ["Al", -0.06, -1.55, -2.67], ["Al", -2.56, -1.54, -0.84], ["Al", -2.56, 1.54, -0.84], ["Al", -0.05, 3.11, 0.01], ["Al", -0.06, -3.12, 0.01], ["Al", -0.06, -1.57, 2.72]]}}}, "notes": {"on all the methods": ["Charges from +1 to −1 were calculated, in a supercell of 96 atoms whose images lie 9.8 Å apart. There, at one mean-value k-point, away from Γ, VASP relaxed 18 defect structures with PBEsol, and then, with r²SCAN, the best at each charge that the defect held. A relaxation stops, often at its first step in the second functional, once it is predicted to gain under 4 meV more in the first or 8 meV in the second (16 after its first step), and that gain is counted. One that runs out of steps may have up to 50 meV left. The size correction (after Kumagai and Oba) uses a static permittivity of 8.9 to 9.6 by axis. Of the structures in PBEsol, 4 began from random distortions, at a charge of −1. Where PBEsol left other forms near the best there, the lowest few were relaxed in r²SCAN too. That stage found no clearly lower state that is counted.", "Only the nearest neighbours are listed, so longer bonds may be left out.", "Every value leaves out spin–orbit coupling, which in r²SCAN hardly changes the host's gap.", "The host was relaxed with its symmetry kept. On a coarser k-mesh that both codes took, VASP's gap with the supercell's PAW files differs from our DFT code's in HSE06 by −0.005 eV (−0.1%), and in DD-RSH-CAM by −0.019 eV (−0.3%).", "DD-RSH-CAM's share of exact exchange comes from the electronic permittivity in r²SCAN, and wasn't made self-consistent. Fitted to the screening in the random-phase approximation on r²SCAN's bands, its inverse range is 1.45 Å⁻¹.", "The search can still miss a lower structure. In 91 settled defects of a random sample, twelve further random starting structures at each charge that they held lowered the least energy at some Fermi level by over 0.1 eV in 11, in r²SCAN's first supercell. The median of those falls was 0.4 eV (17% of the gap), and the largest 1.9 eV. Counting unstable charges too, 27 of 424 states fell by over 0.1 eV. This record's values include no such further random structures.", "To scale any error here, 0.1 eV is 2% of this crystal's gap in HSE06. The tests and other runs of ours that the methods' notes cite mostly used earlier builds of the programs."], "on r²SCAN": ["Its formation energy is below zero at every Fermi level, so either the crystal takes up this defect in bulk, or a competing phase that would limit it isn't listed.", "Aligned by the mean electrostatic potential, HSE06's valence-band top lies 0.65 eV below r²SCAN's, and its conduction-band bottom 0.08 eV above r²SCAN's, whose gap is 4.35 eV with the supercell's settings. Unless it is said below, a deep level stays put while those edges move, so its depth changes by that edge's shift.", "With r²SCAN, VASP also relaxed the states that are stable or nearly so in a larger supercell, of 240 atoms whose images lie 14.4 Å apart, and corrected them likewise. That changed their energies by −0.03 eV at 0 with the hole trapped and −0.12 eV at −1. The results include those changes, while the structures and the relaxation that follows a capture are the first cell's. Any other charge takes the change of the nearest one that was repeated without a trapped carrier. Counting from the valence-band top, the first cell alone gave (0/−1) at 0.86 eV. A still larger cell might move the formation energy by up to as much again, either way.", "At the level (0/−1) the hole is localised on a single N (one with 3 Al and 1 Mg neighbours). Its energy is taken from the orbital that it empties, in the distorted cell with that orbital filled, since r²SCAN would spread it out, and moves with the valence-band top from r²SCAN to HSE06. It isn't known whether the defect can turn positive, since no starting structure put a second hole into the first one's distortion.", "At a charge of −1, it has 4 N at 2.05 Å, where B had 4 N at 1.63 to 1.71 Å. At a charge of 0 the defect has the localised hole. 53% of its orbital is on one N, with 14% in all on two more N nearby. The first N's 3 bonds to Al, of 1.83 Å, lengthen by 0.05 Å, and its bond to Mg, of 2.05 Å, lengthens by 0.16 Å.", "These energies put the crystal 135 meV per atom above its competing phases of other formulas, so it is taken as level with them, which narrows the chemical potentials' range or fixes them.", "At a charge of 0 the defect can capture an electron from the conduction-band bottom, which frees 4.32 eV. The atoms then move, by 0.9 amu^½ Å in mass-weighted distance, and give 0.64 eV to phonons, so the emission peaks at 3.67 eV. Of that relaxation, 0.22 eV is the correction for the cell's size, mostly for the ions' polarisation beyond it. The motion and its forces are only those within the cell. By the forces that set off that motion, the phonons' mean energy is 80 meV, and so the Huang–Rhys factor is 8.0. That makes the band 0.54 eV wide at half its height in the cold, and 0.56 eV at 300 K. The two states' parabolas cross 5.2 eV up, which is the classical barrier to capture without light. Any error in HSE06's gap passes into these energies. Stiff modes rule the phonons' mean energy, so the Huang–Rhys factor is a lower bound. The electron is taken from its band's edge, though by this method it first traps itself in this crystal, by perhaps 0.32 eV, which would lower the zero-phonon line by as much. In our tests of an earlier version of this method in GaN, emission peaks were 0.15 to 0.9 eV too low, or 4 to 26% of its gap.", "N₂ is taken as no richer than at 1000 K and 1 bar, and all else is at 0 K. With the Fermi level less than 4.85 eV below the conduction-band bottom its energy is below zero, so it would form until it had pushed the Fermi level back. No growth is in equilibrium with so unstable a crystal. ", "The supercell's shape and volume were held, and the strain around this Mg reaches its images, so the formation energies may be too high or too low.", "HSE06 often makes so wide a gap too narrow, by a few tenths of an eV or, in the widest, by over 2 eV, so levels may lie further from one edge or both than is given, and one just inside the true gap may be missed. The edges' error also passes into the formation energies of charged states, and of those with a shallow or localised carrier.", "The chemical potentials rest on energies at 0 K in r²SCAN, by our DFT code, of the elements, the host and any competing phases, each relaxed within its symmetry and searched for lower magnetic states in small cells. Those phases were picked from lists of known and predicted crystals by earlier calculations and learned potentials' estimates, so one may have been missed. Unmeasured cells that seem to be only the host with a little of the guest weren't counted."], "on HSE06": ["Our DFT code then relaxed the perfect cell and three of the defect's structures in HSE06, on the same lattice. The perfect cell's atoms moved by up to 0.01 Å, which gained 0.01 eV, and the defect's structures were given the same moves beforehand. The valence-band top and the gap of 5.04 eV are HSE06's by our DFT code for the crystal's own cell, whose atoms were relaxed likewise, but on a k-mesh and with its symmetry kept. That narrowed the gap by 0.04 eV.", "At each structure's end our DFT code searched for a lower electronic state, with the net spin free. The atoms were held in that search, so it can miss a state that is lower only once they have moved. For the states that count it found none more than 0.03 eV lower.", "With r²SCAN, VASP also relaxed the states that are stable or nearly so in a larger supercell, of 240 atoms whose images lie 14.4 Å apart, and corrected them likewise. That changed their energies by −0.03 eV at 0 and −0.12 eV at −1. HSE06 wasn't run in that cell, and its energies at those charges are given the same changes. Any other charge takes the change of the nearest one that was repeated without a trapped carrier. Where its own hole is spread and not trapped, that state takes the change of the one without it.", "As the Fermi level rises through the gap, the defect's charge goes from 0 to −1. (0/−1) lies 0.37 eV above the valence-band top and 4.68 eV below the conduction-band bottom. No positive state was found to be stable in the gap (but no starting structure put a second hole into the first one's distortion).", "Counting from the valence-band top, the study from r²SCAN's energies, in HSE06's gap of 5.08 eV on r²SCAN's structure, has (0/−1) at 0.77 eV. That study's energy at a charge of 0 isn't plain r²SCAN's, whose self-interaction tends to spread a carrier. The trapped hole's energy is taken from its orbital, as calculated in the same structure without that carrier.", "At a charge of −1, it has 4 N at 2.06 Å, where B had 4 N at 1.63 to 1.71 Å. At a charge of 0, with one unpaired electron and 52% of the atoms' spin on one N, it has 4 N at 2.03 to 2.24 Å, where B had 4 N at 1.63 to 1.71 Å.", "The defect's own relaxation in HSE06 gained 0.02 eV at +1, 0.01 eV at 0 and 0.01 eV at −1. With self-interaction taken out, the study in r²SCAN traps a hole 0.77 eV from the valence-band top, at a charge of 0. Methods can differ by half an eV or more on such a carrier, even on one structure.", "At a charge of 0 the defect can capture an electron from the conduction-band bottom, which frees 4.68 eV. The atoms then move, by 1.0 amu^½ Å in mass-weighted distance, and give 0.70 eV to phonons, so the emission peaks at 3.98 eV. Of that relaxation, 0.22 eV is the correction for the cell's size, mostly for the ions' polarisation beyond it. The motion and its forces are only those within the cell. By the forces that set off that motion, the phonons' mean energy is 78 meV, and so the Huang–Rhys factor is 8.9. That makes the band 0.55 eV wide at half its height in the cold, and 0.58 eV at 300 K. The two states' parabolas cross 5.7 eV up, which is the classical barrier to capture without light. Any error in HSE06's gap passes into these energies. Stiff modes rule the phonons' mean energy, so the Huang–Rhys factor is a lower bound. This hybrid's light, as it's calculated here, wasn't checked against measurement.", "HSE06 often makes so wide a gap too narrow, by a few tenths of an eV or, in the widest, by over 2 eV, so levels may lie further from one edge or both than is given, and one just inside the true gap may be missed.", "The search can miss holes that are trapped on separate anions, and the hybrid was given a further start for them only where its notes say so, on one choice of atoms. So a state with several holes may lie lower than any here, by some tenths of an eV or more, which would move or add levels on the valence band's side."], "on DD-RSH-CAM": ["Our DFT code then relaxed the perfect cell and four of the defect's structures in DD-RSH-CAM, on the same lattice. The perfect cell's atoms hardly moved. The valence-band top and the gap of 5.89 eV are DD-RSH-CAM's by our DFT code for the crystal's own cell, whose atoms were relaxed likewise, but on a k-mesh and with its symmetry kept. That hardly changed the gap. DD-RSH-CAM's share of exact exchange falls from 100% at short range to 23% at long range, which is the inverse of the crystal's electronic permittivity, and is half way between at 0.3 Å.", "At each structure's end our DFT code searched for a lower electronic state, with the net spin free. The atoms were held in that search, so it can miss a state that is lower only once they have moved. For the states that count it found none more than 0.03 eV lower.", "At a charge of +1 the defect was also relaxed from this hybrid's state at a charge of 0, with a further hole put on another N nearby, which gave the state that counts, whose gain on relaxing is from there. It takes the larger supercell's change at 0, whatever is said of its own charge.", "With r²SCAN, VASP also relaxed the states that are stable or nearly so in a larger supercell, of 240 atoms whose images lie 14.4 Å apart, and corrected them likewise. That changed their energies by −0.03 eV at 0 and −0.12 eV at −1. DD-RSH-CAM wasn't run in that cell, and its energies at those charges are given the same changes. Any other charge takes the change of the nearest one that was repeated without a trapped carrier. Where its own hole is spread and not trapped, that state takes the change of the one without it.", "As the Fermi level rises through the gap, the defect's charge goes from +1 to 0, then −1. (+1/0) lies 0.24 eV above the valence-band top and 5.65 eV below the conduction-band bottom. (0/−1) lies 0.96 eV above the valence-band top and 4.93 eV below the conduction-band bottom.", "Counting from the valence-band top, the study from r²SCAN's energies, in HSE06's gap of 5.1 eV, has (0/−1) at 0.77 eV. That puts (0/−1) 4.32 eV below HSE06's conduction-band bottom. That study's energy at a charge of 0 isn't plain r²SCAN's, whose self-interaction tends to spread a carrier. The trapped hole's energy is taken from its orbital, as calculated in the same structure without that carrier.", "At a charge of −1, it has 4 N at 2.07 Å, where B had 4 N at 1.63 to 1.71 Å. At a charge of 0, with one unpaired electron and 62% of the atoms' spin on one N, it has 4 N at 2.02 to 2.31 Å, where B had 4 N at 1.63 to 1.71 Å. At a charge of +1, with two unpaired electrons and 61% of the atoms' spin on two N, it has 4 N at 1.99 to 2.27 Å, where B had 4 N at 1.63 to 1.71 Å.", "The defect's own relaxation in DD-RSH-CAM gained 0.37 eV at +1, 0.04 eV at 0 and 0.01 eV at −1. With self-interaction taken out, the study in r²SCAN traps a hole 0.77 eV from the valence-band top, at a charge of 0. Methods can differ by half an eV or more on such a carrier, even on one structure.", "At a charge of 0 the defect can capture an electron from the conduction-band bottom, which frees 4.93 eV. The atoms then move, by 1.3 amu^½ Å in mass-weighted distance, and give 0.93 eV to phonons, so the emission peaks at 4.00 eV. Of that relaxation, 0.23 eV is the correction for the cell's size, mostly for the ions' polarisation beyond it. The motion and its forces are only those within the cell. By the forces that set off that motion, the phonons' mean energy is 76 meV, and so the Huang–Rhys factor is 12. That makes the band 0.63 eV wide at half its height in the cold, and 0.66 eV at 300 K. The two states' parabolas cross 4.3 eV up, which is the classical barrier to capture without light. Any error in DD-RSH-CAM's gap passes into these energies. Stiff modes rule the phonons' mean energy, so the Huang–Rhys factor is a lower bound. This hybrid's light, as it's calculated here, wasn't checked against measurement.", "The search can miss holes that are trapped on separate anions, and the hybrid was given a further start for them only where its notes say so, on one choice of atoms. So a state with several holes may lie lower than any here, by some tenths of an eV or more, which would move or add levels on the valence band's side.", "A further hole began with its spin parallel to the others. "]}, "run_times": ["HSE06 single point, with a search for lower states, in our DFT code, 2 runs (96 atoms): 156 to 190 s each on 8 vCPUs (AMD EPYC, Intel Xeon).", "HSE06 relaxation, with a search for lower states, in our DFT code, 4 runs (96 atoms): 151 to 938 s each on 8 vCPUs (AMD EPYC, Intel Xeon).", "HSE06 band edges of the host in our DFT code (16 atoms): 18 s on 16 vCPUs (AMD EPYC).", "HSE06 relaxation of the host's own cell in our DFT code (16 atoms): 50 s on 8 vCPUs (AMD EPYC).", "HSE06 band edges of the host in our DFT code (16 atoms): 128 s on 8 vCPUs (Intel Xeon).", "DD-RSH-CAM single point, with a search for lower states, in our DFT code, 2 runs (96 atoms): 229 to 243 s each on 8 vCPUs (AMD EPYC, Intel Xeon).", "DD-RSH-CAM relaxation, with a search for lower states, in our DFT code, 5 runs (96 atoms): 151 to 5,312 s each on 8 vCPUs (AMD EPYC, Intel Xeon).", "DD-RSH-CAM band edges of the host in our DFT code (16 atoms): 27 s on 16 vCPUs (AMD EPYC).", "DD-RSH-CAM relaxation of the host's own cell in our DFT code (16 atoms): 93 s on 8 vCPUs (AMD EPYC).", "DD-RSH-CAM band edges of the host in our DFT code (16 atoms): 83 s on 8 vCPUs (AMD EPYC).", "HSE06 single point of a reference in our DFT code, 2 runs (2 to 12 atoms): 19 to 24 s each on 8 vCPUs (AMD EPYC).", "r²SCAN single point, with a search for lower states, in our DFT code, 3 runs (96 atoms): 30 to 79 s each on 8 vCPUs (AMD EPYC, Intel Xeon).", "r²SCAN single point of a reference in our DFT code, 2 runs (2 to 12 atoms): 3 s each on 8 vCPUs (AMD EPYC)."]}